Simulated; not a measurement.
{"formula": "LiBaTl4", "space_group": "Cmcm", "property": "Bader charges", "method": {"name": "r²SCAN, with Bader's analysis of the density", "program": "our DFT code", "known_error": "In our tests on over 100 crystals, our DFT code's and VASP's mean charges of an element differed by 0.01 e in the median, and by about 0.3 e at most, in perchlorates, where our DFT code's match a calculation with all the electrons."}, "notes": ["Sites are numbered by element in the order of the structure's list, and are given only where an element's atoms differ by 0.05 e or more.", "A Bader charge is not an oxidation state: in a salt it's usually smaller, and in an alloy it also counts how the atoms share the space.", "Our own script averages the atoms' charges, and gives any maximum of the density on a bond between two like atoms of a non-metal or metalloid to those atoms.", "Electrons between the atoms, as in an electride, count as an atom's unless the density has a maximum there.", "The values leave out spin–orbit coupling."], "values": {"mean_charges_e": {"Li": 0.85, "Ba": 1.21, "Tl": -0.51}, "charges_of_unlike_sites_e": {"Tl1": -0.27, "Tl2": -0.36, "Tl3": -0.72}, "mean_basin_volumes_Å3": {"Li": 3.9, "Ba": 29.4, "Tl": 35.0}}, "structure": {"cell": {"a": 4.843, "b": 18.396, "c": 7.777}, "sites": [["Li", "4c", 0, 0.2703, 0.25], ["Ba", "4c", 0, 0.6181, 0.25], ["Tl", "4a", 0, 0, 0], ["Tl", "4c", 0, 0.4237, 0.25], ["Tl", "8f", 0, 0.1847, 0.5538]], "relaxed_in": "r²SCAN", "starting_structure": "a calculated one from the Alexandria database"}, "ground_state": {"method": "r²SCAN", "program": "our DFT code", "energy_above_hull_meV_per_atom": 20, "magnetic_order": "none"}, "run_times": {"this_property": ["Our DFT code, r²SCAN single point with Bader charges (12 atoms, 320 k-points): 16 s on 16 vCPUs (Intel Xeon)."]}}